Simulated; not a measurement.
{"formula": "CuSnF6", "space_group": "P-1", "property": "infrared spectrum", "method": {"name": "PBEsol+U (U = 7 eV on Cu), from the harmonic vibrations at Γ and the Born charges", "program": "dft", "known_error": "In our tests of r²SCAN on 200 measured infrared and Raman lines of 41 crystals, half of the frequencies were within 1.6% and nine in ten within 7%, soft ones worst, but no intensity was compared with a measurement; none of those tests was in PBEsol+U."}, "notes": ["By symmetry, the optical modes are 9Ag, seen in Raman spectra alone; and 12Au, seen in infrared spectra alone.", "The lines are at their harmonic, transverse frequencies. Stability away from Γ wasn't calculated. Only some are described one by one, mostly the strongest. Intensities are areas, averaged over directions and for a mole of the formula as it's written. A relative one has the largest as 100, and is null where symmetry forbids the line. Only the main shares of the kinetic energy are given. A line with no motion named may still stretch bonds.", "The values leave out spin–orbit coupling.", "The remaining notes are on the crystal's structure and ground state.", "r²SCAN can choose the wrong magnetic order, or give one to a crystal that really has none."], "caution": "Some of these results are doubtful; see the notes after them.", "structure": {"cell": {"a": 5.023, "b": 5.081, "c": 5.404, "alpha": 63.18, "beta": 89.67, "gamma": 62.08}, "sites": [["Cu", "1a", 0, 0, 0], ["Sn", "1f", 0.5, 0, 0.5], ["F", "2i", 0.1212, 0.1247, 0.2484], ["F", "2i", 0.2434, 0.1371, 0.7518], ["F", "2i", 0.4057, 0.4703, 0.2645]], "relaxed_in": "r²SCAN", "starting_structure": "a measured one from the Crystallography Open Database"}, "values": {"infrared_active_lines": 12, "strongest_line_cm-1": 526, "its_intensity_km_per_mol": 497, "total_intensity_km_per_mol": 1883, "highest_polar_longitudinal_frequency_cm-1": 632, "lines": [{"frequency_cm-1": 104, "symmetry": "Ag", "relative_intensity": null, "raman_active": true, "kinetic_energy": "F 100%"}, {"frequency_cm-1": 175, "symmetry": "Au", "relative_intensity": 20, "raman_active": false, "kinetic_energy": "F 56%, Cu 29%"}, {"frequency_cm-1": 192, "symmetry": "Au", "relative_intensity": 17, "raman_active": false, "kinetic_energy": "F 64%, Cu 23%"}, {"frequency_cm-1": 194, "symmetry": "Au", "relative_intensity": 15, "raman_active": false, "kinetic_energy": "F 59%, Sn 28%"}, {"frequency_cm-1": 233, "symmetry": "Au", "relative_intensity": 20, "raman_active": false, "kinetic_energy": "F 63%, Sn 28%"}, {"frequency_cm-1": 340, "symmetry": "Au", "relative_intensity": 21, "raman_active": false, "kinetic_energy": "F 44%, Cu 37%, Sn 19%"}, {"frequency_cm-1": 526, "symmetry": "Au", "relative_intensity": 100, "raman_active": false, "kinetic_energy": "F 87%", "motion": "stretches Sn–F and Cu–F"}, {"frequency_cm-1": 532, "symmetry": "Au", "relative_intensity": 86, "raman_active": false, "kinetic_energy": "F 88%", "motion": "stretches Sn–F and Cu–F"}, {"frequency_cm-1": 573, "symmetry": "Au", "relative_intensity": 61, "raman_active": false, "kinetic_energy": "F 80%, Sn 19%", "motion": "stretches Sn–F"}, {"frequency_cm-1": 601, "symmetry": "Ag", "relative_intensity": null, "raman_active": true, "kinetic_energy": "F 100%", "motion": "stretches Sn–F and Cu–F"}], "all_absorbing_lines_cm-1": [130, 154, 155, 175, 192, 194, 233, 334, 340, 526, 532, 573], "their_relative_intensities": [6, 10, 12, 20, 17, 15, 20, 11, 21, 100, 86, 61]}, "ground_state": {"method": "r²SCAN", "program": "dft", "energy_above_hull_meV_per_atom": 0, "magnetic_order": "antiferromagnetic"}, "notes_on_the_results": {"notes": ["Perturbation theory here doesn't take r²SCAN with spin, so the crystal was relaxed again in PBEsol+U, with a U of 7 eV on Cu. These results are for that crystal, and the structure that is given is the one from which it began. The new cell is 2.2% larger, and its gap on the k-mesh is 3.40 eV.", "The second strongest line, at 532 cm⁻¹, is 86% as strong as the strongest, so a small error could make them change places.", "The Born charges, as means over directions and each element's atoms, are 2.33 for Cu, 3.87 for Sn and −1.03 for F.", "The remaining notes are on the crystal's structure and ground state.", "Without a U, the gap in r²SCAN of a compound with moments on an open d shell can be several times too narrow."]}, "run_times": {"this_property": ["PBEsol+U single point, 4 runs (16 atoms, spin-polarised): from 13 s (24 k-points, light settings) to 29 s (48 k-points) on 4 vCPUs, summing to 75 s.", "PBEsol+U single point (16 atoms, 192 k-points, spin-polarised): 29 s on 16 vCPUs (AMD EPYC).", "PBEsol+U search for the lowest filling of the orbitals, 2 runs (16 atoms, 18 k-points, spin-polarised, light settings): 12 to 25 s each on 4 vCPUs.", "PBEsol+U relaxation (16 atoms, 48 k-points, spin-polarised, 8 steps): 56 s on 16 vCPUs (AMD EPYC).", "PBEsol+U single point with band energies, 2 runs (16 atoms, 192 k-points, spin-polarised): 21 s (bands at 132 k-points) and 27 s (bands at 21 k-points) on 16 vCPUs (AMD EPYC).", "PBEsol+U DFPT Γ-point phonons, permittivity and Born charges with their ground state (16 atoms, 48 k-points, spin-polarised): 11 min on 16 vCPUs (AMD EPYC).", "Together these used 3.7 vCPU-hours."]}}